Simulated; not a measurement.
{"formula": "FeSe2", "space_group": "Pa-3", "property": "elastic stiffness", "method": {"name": "r²SCAN, from the stresses under strains of about 1% with the atoms relaxed, at 0 K", "program": "dft", "known_error": "In our tests of r²SCAN on semiconductors and insulators without moments, the bulk modulus was typically 6% from the measured one (167 crystals), and the shear modulus 4%, mostly too high (57)."}, "notes": ["The constants are the independent ones, in Voigt's notation.", "The first three moduli are a polycrystal's, as Hill's means of Reuss's and Voigt's bounds, and they give the sound speeds and the Debye temperature. The hydrostatic bulk modulus is a single crystal's, in the limit of zero pressure. The minimum conductivity is Cahill's estimate of what vibrations alone would carry in the same solid fully disordered, at high temperature, and isn't the crystal's.", "An elastically stable crystal can still have unstable vibrations.", "The remaining notes are on the crystal's structure and ground state.", "A real form can lie above another if it is made at high pressure or temperature. DFT can also misrank two forms, as r²SCAN puts rutile above anatase, and hcp Co above bcc."], "caution": "The crystal's structure or ground state is in some doubt; see the notes after the results.", "values": {"bulk_modulus_GPa": 124, "shear_modulus_GPa": 108, "young_modulus_GPa": 251, "poisson_ratio": 0.16, "elastically_stable": true, "elastic_constants_GPa": {"C11": 308, "C12": 32.0, "C44": 91.7}, "density_g_per_cm3": 7.39, "hydrostatic_bulk_modulus_GPa": 124, "bulk_modulus_bounds_GPa": [124, 124], "shear_modulus_bounds_GPa": [106, 110], "universal_anisotropy_index": 0.2, "bulk_over_shear_modulus": 1.15, "young_moduli_along_x_y_z_GPa": [302, 302, 302], "linear_compressibilities_along_x_y_z_per_TPa": [2.69, 2.69, 2.69], "longitudinal_sound_speed_km_per_s": 6.02, "transverse_sound_speed_km_per_s": 3.83, "mean_sound_speed_km_per_s": 4.21, "debye_temperature_K": 497, "minimum_lattice_thermal_conductivity_W_per_m_K": 1.2}, "measured": ["Measured on FeSe2 (Pnnm): Debye temperature 366 K (calorimetric, low-temperature limit).", "Measured on FeSe2 (Pnnm): Debye temperature 366 K (calorimetric).", "Measured on FeSe2 (marcasite-type orthorhombic, Pnnm): bulk modulus 114.1 GPa (single crystal, 300 K, single-crystal X-ray microdiffraction in diamond anvil cell).", "Measured on FeSe2 (marcasite-type orthorhombic, Pnnm): bulk modulus 121.6 GPa (single crystal, 300 K, single-crystal X-ray microdiffraction in diamond anvil cell).", "Measured on FeSe2 (marcasite type (ferroselite), Pnnm): bulk modulus 121.6 GPa (single crystal, 298 K, second-order Birch-Murnaghan fit to 46 GPa, X-ray diffraction under pressure).", "Measured: density 7.34 g/cm³ (dzharkenite, pyrite type, from X-ray cell)."], "structure": {"cell": {"a": 5.771}, "sites": [["Fe", "4a", 0, 0, 0], ["Se", "8c", 0.3775, 0.3775, 0.3775]], "relaxed_in": "r²SCAN", "starting_structure": "a calculated one from the Materials Project"}, "ground_state": {"method": "r²SCAN", "program": "dft", "energy_above_hull_meV_per_atom": 52, "magnetic_order": "none"}, "notes_on_the_results": {"notes": ["The remaining notes are on the crystal's structure and ground state.", "Another structure of this formula, a measured one (COD 9017436) in space group Pnnm, lies 31 meV per atom below the crystal.", "In r²SCAN, a gap as narrow as this crystal's is often half the real one, or less."]}, "run_times": {"this_property": ["r²SCAN relaxation in a fixed cell for the elastic constants, 2 runs (12 atoms, 12×12×12 k-mesh, 4 steps): 3.0 to 3.6 min each on 16 vCPUs (AMD EPYC)."]}}